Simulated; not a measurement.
{"material": "amorphous SiO₂/largely crystalline HfO₂ with an oxide layer of 75% Yb and 25% Be", "family": "dipole layers between amorphous silica and largely crystalline hafnia", "design": {"dopant": "Be", "codopant": "Yb", "share": 75}, "added_cations_1e14_per_cm2": {"Be": 1.81, "Yb": 5.44}, "method": "Learned potentials made this structure. NEP89 quenched the two films, and PET-MAD relaxed them, and then, with every mass set to 25 u, melted the middle of the stack at 5000 K, held it at 3200 K for 4.5 ps, cooled it to 1400 K in 9 ps and then to 100 K, and relaxed it. r²SCAN in VASP at 420 eV (PAW, Γ point, dipole correction) then relaxed it for up to 12 steps, towards 0.12 eV/Å. Atoms tagged 0 stayed where the potentials put them, and those tagged 2 moved as one body. A threshold shift is the vacuum step of a blank, which is the same stack with a layer of HfO₂, less this stack's. The learned potential is poor for open 4f shells, so it melted Lu in place of Yb, and only the DFT relaxation tells the two apart. There Yb is trivalent, with its 4f electrons held in the core, so their levels are left out of the gap. Our DFT code has no PAW file of Eu, Gd or Yb with 4f in the core, so VASP calculated these cells. The undoped ones are our DFT code's.", "check_against_measurements": "This method missed its check: for six elements, differences between mean shifts were 0.32 V off, where 0.25 was allowed and predicting no change gives 0.44. That supports a large change's direction, and not its size. The other quantities are unchecked. No measured shift was compared for Be. No measured shift was compared for Yb.", "limits": "There is no silicon channel, gate metal or fixed charge, and the layer was put at the interface by hand. The potentials have no explicit long-range electrostatics. PET-MAD's energies favour large dipoles more than r²SCAN's do, so it probably exaggerates differences between layers. The slab's free faces can set its gap. The melt's height is fixed by an assumed volume for each oxide, which the added thickness mostly repeats.", "note": "This is one small glass. Its step scatters from glass to glass by 0.6 to 1.2 V, depending on the layer, so only the mean of many is a prediction. A state's shares are of its weight inside VASP's PAW spheres, and another division would give other shares.", "zero_of_the_shifts": "The blank only adds HfO₂ to HfO₂, which should shift nothing, yet its vacuum step lies 0.26 ± 0.05 V from that of the stack with no layer, for an unknown cause. So the zero of these shifts is unsure by about that much, and those from the blank were mostly more negative than the measured ones.", "threshold_shift_of_all_cells_V": {"mean": -0.31, "standard_error": 0.082, "cells": 125, "mean_from_the_stack_with_no_layer": -0.051}, "r2SCAN": {"vacuum_step_hafnia_less_silica_eV": -0.349, "slab_gap_eV": 3.991, "highest_filled_state_shares": {"O": 0.9, "Si": 0.0, "Hf": 0.03, "Yb": 0.07, "Be": 0.0}, "lowest_empty_state_shares": {"O": 0.57, "Si": 0.36, "Hf": 0.01, "Yb": 0.06, "Be": 0.0}, "threshold_shift_V": -0.535, "largest_force_left_eV_per_angstrom": 0.132, "dopants": {"Be": {"effective_coordination_number": 3.43, "oxygen_bond_angstrom": 1.611, "share_of_its_oxygens_on_Si": 0.29, "share_of_its_oxygens_on_Hf": 0.57}, "Yb": {"effective_coordination_number": 5.15, "oxygen_bond_angstrom": 2.214, "share_of_its_oxygens_on_Si": 0.41, "share_of_its_oxygens_on_Hf": 0.63}}, "Si_O_Si_bridges": 42, "oxygens_on_one_Si": 12, "O_O_bonds": 0}, "structure_from_the_learned_potentials": {"cell_angstrom": [10.5, 10.5, 29.0], "elements": "O Si O O O O Si O O O Si O O Si O O Si Si Si O O Si O O O Si Si O Si O O O Si O O Si Si O O Si O Si O Si O O O O Si Si O O Si O O Si O O Si O O O O O O O Si O O O Si O O O Hf O O O O O Hf O O Hf O O Hf O O O Hf O O O Hf O O O Hf O Hf O O O O O O O O O O O Hf O O Hf Hf Hf O O Hf O O Hf Hf Hf Hf Hf Hf Hf O O O Hf Hf Hf O O O O O O Hf O O O O Yb O Be Yb Yb O O O O O Yb Yb O Yb O Be", "tags": "0100100010110011011101001011001101001001100010000001001000010111011011111122122211121122122121122121112221121222221121222221212221111111211112121111111111111111111", "positions_angstrom": [[7.891, 5.193, 6.559], [9.202, 3.062, 9.914], [6.822, 0.282, 8.288], [1.609, 0.13, 8.239], [1.904, 1.95, 10.46], [0.536, 1.276, 6.118], [8.693, 3.921, 7.223], [8.406, 7.182, 8.26], [6.666, 0.627, 12.182], [0.491, 7.145, 8.152], [10.102, 5.412, 11.54], [7.912, 2.096, 10.032], [2.058, 3.404, 5.609], [9.74, 7.282, 9.199], [10.26, 6.009, 10.06], [6.986, 8.882, 10.238], [4.563, 2.6, 8.497], [10.466, 8.842, 14.417], [3.901, 9.104, 13.622], [8.823, 6.412, 12.116], [5.439, 8.671, 7.992], [2.165, 0.63, 14.536], [3.94, 5.146, 5.47], [1.858, 6.798, 5.879], [2.754, 7.982, 13.405], [4.308, 0.776, 6.169], [9.006, 8.114, 11.912], [1.284, 9.73, 14.88], [6.03, 9.64, 9.142], [7.02, 7.79, 6.086], [3.274, 3.706, 12.211], [2.967, 5.837, 14.95], [7.302, 1.797, 8.555], [9.534, 8.387, 10.372], [4.41, 7.724, 5.724], [0.564, 7.515, 6.556], [6.274, 9.66, 11.579], [9.622, 7.086, 5.928], [4.414, 2.258, 5.42], [2.909, 3.213, 10.745], [3.036, 0.97, 15.906], [1.221, 1.483, 9.041], [6.127, 2.892, 8.595], [3.434, 6.524, 6.206], [10.255, 8.594, 12.841], [3.928, 3.719, 7.543], [5.436, 10.142, 5.811], [4.317, 1.161, 7.76], [8.194, 6.815, 6.68], [3.628, 3.622, 5.954], [8.135, 2.38, 7.271], [4.303, 8.751, 15.178], [0.884, 2.815, 6.538], [3.536, 6.479, 7.816], [10.174, 1.828, 9.408], [1.424, 10.497, 6.617], [8.848, 4.271, 8.784], [2.868, 0.084, 5.881], [5.616, 8.594, 6.375], [9.534, 3.872, 11.285], [0.703, 9.109, 6.298], [5.275, 8.961, 12.761], [2.531, 4.561, 9.745], [5.109, 10.194, 10.371], [10.112, 3.799, 6.45], [4.225, 2.657, 10.037], [3.102, 5.994, 9.311], [1.507, 2.741, 8.054], [3.385, 6.876, 10.548], [7.682, 8.818, 12.516], [6.976, 1.69, 13.36], [1.121, 1.68, 13.986], [6.168, 3.119, 13.255], [8.936, 4.576, 14.561], [9.994, 0.616, 22.051], [8.246, 10.0, 21.764], [9.327, 1.808, 16.09], [6.494, 9.678, 23.575], [8.245, 7.276, 21.572], [8.242, 2.026, 21.564], [10.049, 2.815, 14.6], [6.421, 0.85, 19.969], [9.835, 0.798, 19.964], [4.743, 8.53, 23.153], [6.835, 3.171, 16.485], [4.982, 6.267, 17.701], [1.243, 8.532, 23.156], [1.242, 4.753, 21.766], [4.011, 3.373, 14.822], [4.743, 10.0, 21.761], [8.243, 3.277, 23.15], [5.059, 5.371, 13.103], [8.244, 4.751, 21.764], [9.327, 8.37, 18.215], [8.366, 7.097, 19.302], [2.994, 1.985, 23.52], [2.998, 7.236, 23.529], [6.596, 3.386, 19.286], [6.493, 5.865, 22.055], [7.082, 9.358, 16.759], [2.929, 10.431, 17.782], [9.154, 9.412, 15.141], [4.741, 4.752, 21.765], [6.49, 7.237, 23.523], [6.492, 1.985, 23.518], [2.903, 0.989, 19.663], [2.016, 3.674, 18.862], [4.74, 7.277, 21.569], [3.101, 6.175, 19.92], [4.741, 2.026, 21.564], [9.99, 1.984, 23.523], [1.243, 10.001, 21.763], [2.993, 0.616, 22.049], [1.24, 7.279, 21.574], [2.221, 8.702, 17.283], [8.248, 2.179, 19.548], [8.245, 8.529, 23.155], [2.714, 4.373, 16.244], [2.992, 9.678, 23.576], [1.24, 2.029, 21.566], [4.742, 3.277, 23.15], [9.995, 9.676, 23.579], [9.991, 7.234, 23.532], [6.272, 10.012, 18.386], [9.993, 5.867, 22.058], [1.414, 5.53, 19.125], [1.242, 3.279, 23.152], [6.495, 0.614, 22.048], [2.992, 5.867, 22.057], [2.431, 7.634, 15.647], [0.993, 0.672, 17.831], [8.064, 5.807, 17.662], [4.399, 9.144, 18.681], [6.299, 4.793, 17.898], [4.868, 7.281, 19.395], [0.926, 1.981, 19.362], [6.492, 4.425, 23.578], [6.462, 5.934, 19.837], [4.883, 0.959, 17.646], [10.063, 6.026, 19.878], [6.716, 8.389, 19.466], [9.992, 4.424, 23.58], [5.1, 2.158, 15.929], [2.991, 4.425, 23.58], [7.867, 1.057, 17.881], [1.837, 6.028, 17.27], [9.83, 3.217, 19.047], [7.144, 5.258, 13.417], [6.335, 0.954, 14.744], [7.957, 2.083, 16.659], [4.695, 2.315, 19.395], [9.504, 10.21, 17.185], [7.453, 6.873, 14.798], [0.963, 3.784, 15.763], [8.541, 2.005, 13.467], [4.427, 3.571, 17.449], [0.388, 7.424, 15.152], [3.007, 5.974, 12.641], [6.864, 8.954, 14.756], [0.895, 5.445, 12.427], [9.142, 6.205, 15.833], [3.288, 0.11, 13.464], [4.656, 3.822, 13.3]]}, "structure_after_r2SCAN": {"cell_angstrom": [10.5, 10.5, 29.0], "elements": "O Si O O O O Si O O O Si O O Si O O Si Si Si O O Si O O O Si Si O Si O O O Si O O Si Si O O Si O Si O Si O O O O Si Si O O Si O O Si O O Si O O O O O O O Si O O O Si O O O Hf O O O O O Hf O O Hf O O Hf O O O Hf O O O Hf O O O Hf O Hf O O O O O O O O O O O Hf O O Hf Hf Hf O O Hf O O Hf Hf Hf Hf Hf Hf Hf O O O Hf Hf Hf O O O O O O Hf O O O O Yb O Be Yb Yb O O O O O Yb Yb O Yb O Be", "tags": "0100100010110011011101001011001101001001100010000001001000010111011011111122122211121122122121122121112221121222221121222221212221111111211112121111111111111111111", "positions_angstrom": [[7.891, 5.193, 6.559], [9.2, 3.067, 9.926], [6.822, 0.282, 8.288], [1.609, 0.13, 8.239], [1.911, 1.945, 10.45], [0.536, 1.276, 6.118], [8.693, 3.921, 7.223], [8.406, 7.182, 8.26], [6.612, 0.63, 12.12], [0.491, 7.145, 8.152], [10.07, 5.445, 11.554], [7.91, 2.1, 10.03], [2.058, 3.404, 5.609], [9.74, 7.282, 9.199], [10.267, 6.028, 10.071], [6.942, 8.849, 10.233], [4.563, 2.6, 8.497], [10.349, 8.916, 14.296], [3.778, 9.161, 13.544], [8.775, 6.45, 12.071], [5.439, 8.671, 7.992], [2.001, 0.701, 14.333], [3.94, 5.146, 5.47], [1.858, 6.798, 5.879], [2.658, 8.014, 13.316], [4.308, 0.776, 6.169], [8.924, 8.148, 11.842], [1.153, 9.807, 14.722], [6.03, 9.64, 9.142], [7.02, 7.79, 6.086], [3.231, 3.763, 12.169], [2.816, 5.864, 14.879], [7.302, 1.797, 8.555], [9.484, 8.419, 10.315], [4.41, 7.724, 5.724], [0.564, 7.515, 6.556], [6.209, 9.656, 11.559], [9.622, 7.086, 5.928], [4.414, 2.258, 5.42], [2.884, 3.231, 10.721], [2.847, 1.04, 15.712], [1.221, 1.483, 9.041], [6.127, 2.892, 8.595], [3.434, 6.524, 6.206], [10.171, 8.695, 12.717], [3.928, 3.719, 7.543], [5.436, 10.142, 5.811], [4.317, 1.161, 7.76], [8.194, 6.815, 6.68], [3.628, 3.622, 5.954], [8.135, 2.38, 7.271], [4.137, 8.843, 15.114], [0.884, 2.815, 6.538], [3.536, 6.479, 7.816], [10.176, 1.843, 9.409], [1.424, 10.497, 6.617], [8.848, 4.271, 8.784], [2.868, 0.084, 5.881], [5.616, 8.594, 6.375], [9.51, 3.906, 11.286], [0.703, 9.109, 6.298], [5.188, 8.989, 12.733], [2.498, 4.568, 9.713], [5.071, 10.193, 10.334], [10.112, 3.799, 6.45], [4.216, 2.689, 10.03], [3.106, 5.994, 9.308], [1.507, 2.741, 8.054], [3.404, 6.863, 10.549], [7.592, 8.821, 12.472], [6.878, 1.737, 13.263], [0.952, 1.723, 13.738], [6.035, 3.137, 13.14], [8.906, 4.658, 14.535], [9.698, 0.632, 21.755], [7.951, 10.016, 21.468], [9.136, 1.826, 15.915], [6.199, 9.694, 23.28], [7.949, 7.292, 21.276], [7.946, 2.043, 21.269], [9.935, 2.864, 14.495], [6.167, 0.872, 19.708], [9.551, 0.807, 19.644], [4.448, 8.547, 22.857], [6.625, 3.241, 16.271], [4.657, 6.262, 17.432], [0.947, 8.548, 22.861], [0.947, 4.77, 21.471], [3.863, 3.43, 14.707], [4.447, 10.017, 21.466], [7.947, 3.294, 22.855], [5.012, 5.422, 13.106], [7.948, 4.768, 21.468], [9.121, 8.199, 17.824], [8.079, 7.096, 19.036], [2.699, 2.001, 23.224], [2.702, 7.253, 23.233], [6.35, 3.408, 19.052], [6.198, 5.881, 21.76], [6.954, 9.386, 16.618], [2.694, 10.439, 17.549], [9.014, 9.45, 15.005], [4.445, 4.769, 21.469], [6.194, 7.253, 23.228], [6.197, 2.002, 23.222], [2.641, 0.984, 19.422], [1.824, 3.65, 18.597], [4.444, 7.294, 21.273], [2.796, 6.181, 19.64], [4.445, 2.043, 21.268], [9.694, 2.0, 23.227], [0.947, 10.018, 21.468], [2.697, 0.632, 21.754], [0.944, 7.296, 21.278], [1.995, 8.693, 17.133], [8.001, 2.243, 19.27], [7.949, 8.546, 22.859], [2.554, 4.394, 16.185], [2.696, 9.694, 23.281], [0.944, 2.045, 21.271], [4.446, 3.294, 22.854], [9.699, 9.693, 23.284], [9.695, 7.251, 23.237], [6.011, 10.036, 18.173], [9.697, 5.884, 21.762], [1.09, 5.468, 18.936], [0.946, 3.296, 22.857], [6.199, 0.631, 21.753], [2.696, 5.884, 21.761], [2.275, 7.651, 15.516], [0.767, 0.661, 17.59], [7.786, 5.779, 17.476], [4.159, 9.162, 18.449], [6.029, 4.815, 17.678], [4.562, 7.29, 19.124], [0.688, 1.978, 19.092], [6.197, 4.442, 23.282], [6.137, 5.948, 19.565], [4.647, 0.963, 17.433], [9.745, 6.024, 19.633], [6.452, 8.381, 19.188], [9.697, 4.441, 23.284], [4.909, 2.17, 15.755], [2.696, 4.442, 23.284], [7.586, 1.113, 17.638], [1.447, 5.996, 17.093], [9.629, 3.264, 18.846], [7.094, 5.249, 13.394], [6.27, 1.017, 14.666], [7.718, 2.102, 16.381], [4.447, 2.328, 19.149], [9.241, 10.238, 17.052], [7.388, 6.9, 14.709], [0.903, 3.645, 15.663], [8.425, 2.133, 13.322], [4.228, 3.561, 17.281], [0.268, 7.492, 14.991], [2.966, 5.987, 12.636], [6.764, 8.94, 14.643], [0.853, 5.474, 12.447], [9.062, 6.326, 15.834], [3.165, 0.155, 13.307], [4.574, 3.871, 13.251]]}, "run_times": ["melt and quench of 2 cells with the learned potential PET-MAD, 64 runs (163 atoms): 3,358 to 9,322 s each on 4 vCPUs (AMD EPYC).", "r²SCAN relaxation in VASP, 128 runs (163 atoms): 1,114 to 22,033 s each on 16 vCPUs (AMD EPYC, Intel Xeon).", "HSE06 single point in VASP, 4 runs (163 atoms): 1,211 to 2,397 s each on 16 vCPUs (AMD EPYC, Intel Xeon)."]}